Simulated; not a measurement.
{"formula": "Ca4Au5In", "space_group": "P4/mmm", "property": "Mössbauer parameters", "of": {"nucleus": "197Au"}, "method": {"name": "r²SCAN", "program": "dft", "known_error": "Those of linear gold(I) were 11 to 38% too small, and those of square-planar gold(III) up to 1.9 mm/s off, most of all where the measured one is near zero."}, "notes": ["Spin–orbit coupling is left out, which can move the gradients at and beside Au and In. In our tests it moved some heavy elements' by next to nothing, and Bi's in Bi₂Se₃ by over half.", "The line was fitted to shifts from −1.47 to +2.45 mm/s, so one outside that range may be further off."], "caution": "Some of these results are doubtful; see the notes after them.", "values": {"sites": {"Au1": {"isomer_shift_mm_per_s": null, "quadrupole_splitting_mm_per_s": 0.1, "Vzz_1e21_V_per_m2": 0.98, "asymmetry": 0, "Vzz_axis": "along c"}, "Au2": {"isomer_shift_mm_per_s": null, "quadrupole_splitting_mm_per_s": -0.1, "Vzz_1e21_V_per_m2": -0.97, "asymmetry": 0, "Vzz_axis": "along c"}, "Au3": {"isomer_shift_mm_per_s": null, "quadrupole_splitting_mm_per_s": -0.81, "Vzz_1e21_V_per_m2": -7.66, "asymmetry": 0, "Vzz_axis": "along c (towards a neighbouring Au)"}}}, "structure": {"cell": {"a": 3.586, "c": 17.781}, "sites": [["Ca", "2g", 0, 0, 0.1027], ["Ca", "2g", 0, 0, 0.3096], ["Au", "1c", 0.5, 0.5, 0], ["Au", "2h", 0.5, 0.5, 0.2045], ["Au", "2h", 0.5, 0.5, 0.4089], ["In", "1b", 0, 0, 0.5]], "relaxed_in": "r²SCAN", "starting_structure": "a calculated one from the Alexandria database"}, "ground_state": {"method": "r²SCAN", "program": "dft", "energy_above_hull_meV_per_atom": 92, "magnetic_order": "none"}, "notes_on_the_results": {"notes": ["The parameters are for atoms at rest. Velocities are for the γ ray of 77.3 keV. The splitting has the sign of eQVzz, for the ground level's tabulated quadrupole moment Q of +547 mb (Stone, IAEA, INDC(NDS)-0833, 2021). A site's number counts its element's sites in the structure's order.", "At Au1 the isomer shift comes out as +6.53 mm/s.", "At Au1, a coarser mesh of k-points changes the quadrupole splitting by 0.01 mm/s.", "At Au2 the isomer shift comes out as +6.49 mm/s.", "At Au2, a coarser mesh of k-points changes the quadrupole splitting by 0.02 mm/s.", "At Au3 the isomer shift comes out as +5.54 mm/s.", "By Löwdin's projections in the DFT code, Au1's d orbitals hold 9.71 electrons, and dxy + dx²−y² − (dxz + dyz)/2 − dz² is 0.00, with z along the axis of Vzz; Au2's d orbitals hold 9.71 electrons, and dxy + dx²−y² − (dxz + dyz)/2 − dz² is 0.00, with z along the axis of Vzz; Au3's d orbitals hold 9.69 electrons, and dxy + dx²−y² − (dxz + dyz)/2 − dz² is −0.01, with z along the axis of Vzz. These counts move charge from anions to cations, so they compare only between sites with like neighbours, and to about 0.03 electron. A positive imbalance makes Vzz more positive, but uneven p orbitals, which aren't counted, often outweigh it.", "The isomer shift is against a source in Pt, from the density at the nucleus by a straight line that is fitted to the measured shifts of 12 sites. It misses those by nearly a fifth of their range, so the shift isn't given as a value.", "The remaining notes are on the crystal's structure and ground state.", "Spin–orbit coupling takes the ground state's density of states at the Fermi level from 0.58 to 0.46 per eV per atom."]}, "run_times": {"this_property": ["r²SCAN single point with electric field gradients (10 atoms, 1,734 k-points): 91 s on 4 vCPUs (Intel Xeon).", "r²SCAN single point with electric field gradients on a coarser k-mesh as a check (10 atoms, 900 k-points): 37 s on 4 vCPUs (Intel Xeon).", "r²SCAN single point (10 atoms, 392 k-points): 80 s on 4 vCPUs (Intel Xeon).", "Together these used 14 vCPU-minutes."]}}